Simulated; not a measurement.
{"formula": "NaCaScCl6", "space_group": "P-31c", "property": "band gap", "method": {"name": "HSE06, without phonons or spin–orbit coupling, but for the values that name the coupling", "program": "dft"}, "values": {"band_gap_eV": 5.48, "gap_type": "indirect", "valence_top_at": "Γ", "conduction_bottom_at": "L", "least_direct_gap_eV": 5.59, "least_direct_gap_at": "M", "band_gap_with_spin_orbit_eV": 5.47}, "structure": {"cell": {"a": 6.701, "c": 11.831}, "sites": [["Na", "2b", 0, 0, 0], ["Ca", "2c", "1/3", "2/3", 0.25], ["Sc", "2d", "2/3", "1/3", 0.25], ["Cl", "12i", 0.0258, 0.3645, 0.6292]], "relaxed_in": "r²SCAN+rVV10", "starting_structure": "a calculated one from the Alexandria database"}, "ground_state": {"method": "r²SCAN+rVV10", "program": "dft", "energy_above_hull_meV_per_atom": 1, "band_gap_eV": 4.34, "magnetic_order": "none"}, "notes_on_the_results": {"notes": ["The gap with spin–orbit coupling is HSE06's, less the 0.01 eV that the coupling takes from the gap in r²SCAN on this structure."], "on_the_method": {"known_error": "In our tests on ten ionic halides to which it gave 4 to 6 eV, HSE06 was 1.1 to 2.6 eV narrower than the measured band gap."}}, "run_times": {"this_property": ["HSE06 single point with band energies (18 atoms, 18 k-points, bands at 2 k-points): 26 s on 16 vCPUs (Intel Xeon).", "r²SCAN single point, 2 runs (18 atoms): 6 s (32 k-points) and 16 s (144 k-points) on 4 vCPUs (AMD EPYC).", "r²SCAN single point with band energies, 2 runs (18 atoms, 32 k-points): 10 s (bands at 28 k-points) and 19 s (bands at 24 k-points) on 16 vCPUs (Intel Xeon).", "r²SCAN+SOC single point with band energies (18 atoms, 32 k-points, with a search for the band edges over many further k-points): 17 s on 16 vCPUs (Intel Xeon).", "Together these used 21 vCPU-minutes.", "Of these, the runs added for a study of the band edges with spin–orbit coupling (methods run: r²SCAN, r²SCAN+SOC) used 14 vCPU-minutes.", "A calculation may also rest on runs that weren't added for it."]}}